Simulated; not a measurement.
{"formula": "Ti12CoGa3", "space_group": "Pmm2", "property": "Bader charges", "method": {"name": "r²SCAN, with Bader's analysis of the density", "program": "our DFT code", "known_error": "In our tests on over 100 crystals, our DFT code's and VASP's mean charges of an element differed by 0.01 e in the median, and by about 0.3 e at most, in perchlorates, where our DFT code's match a calculation with all the electrons."}, "notes": ["Sites are numbered by element in the order of the structure's list, and are given only where an element's atoms differ by 0.05 e or more.", "A Bader charge is not an oxidation state: in a salt it's usually smaller, and in an alloy it also counts how the atoms share the space.", "Our own script averages the atoms' charges, and gives any maximum of the density on a bond between two like atoms of a non-metal or metalloid to those atoms.", "Electrons between the atoms, as in an electride, count as an atom's unless the density has a maximum there.", "The remaining notes are on the crystal's structure and ground state.", "r²SCAN puts the magnetic metals Cr, Fe and Co too low in energy beside many of their compounds, so one that has been made can seem unstable, most of all where that element is among its competing phases.", "r²SCAN can give a metal moments that are too large, or that the real one lacks, and can choose the wrong order."], "caution": "The crystal's structure or ground state is in some doubt; see the notes after the results.", "structure": {"cell": {"a": 4.06, "b": 15.834, "c": 3.971}, "sites": [["Ti", "1a", 0, 0, 0], ["Ti", "1b", 0, 0.5, 0.0359], ["Ti", "2g", 0, 0.1198, 0.5272], ["Ti", "2g", 0, 0.2453, 0.0346], ["Ti", "2g", 0, 0.373, 0.5349], ["Ti", "2h", 0.5, 0.1173, 0.0394], ["Ti", "2h", 0.5, 0.3736, 0.035], ["Co", "1c", 0.5, 0, 0.5046], ["Ga", "1d", 0.5, 0.5, 0.5353], ["Ga", "2h", 0.5, 0.245, 0.535]], "relaxed_in": "r²SCAN", "starting_structure": "a calculated one from the Alexandria database"}, "values": {"mean_charges_e": {"Ti": 0.59, "Co": -2.0, "Ga": -1.7}, "charges_of_unlike_sites_e": {"Ti1": 0.58, "Ti2": 0.55, "Ti3": 0.63, "Ti4": 0.57, "Ti5": 0.57, "Ti6": 0.65, "Ti7": 0.57}, "mean_basin_volumes_Å3": {"Ti": 13.7, "Co": 21.6, "Ga": 23.0}}, "ground_state": {"method": "r²SCAN", "program": "our DFT code", "energy_above_hull_meV_per_atom": 74, "magnetic_order": "antiferromagnetic"}, "notes_on_the_results": {"notes": ["The remaining notes are on the crystal's structure and ground state.", "The crystal's relaxation began in space group P4/mmm with 16 atoms in the primitive cell, and didn't keep that symmetry.", "Against the structure on which the magnetic orders were first compared, the lowest one's relaxation strains the crystal by up to 1.4% and shifts atoms by up to 0.12 Å."]}, "run_times": {"this_property": ["Our DFT code, r²SCAN single point with Bader charges (32 atoms, 576 k-points, spin-polarised): 25 min on 16 vCPUs (Intel Xeon)."]}}